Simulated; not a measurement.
{"formula": "K3PmY2S6", "space_group": "C2/m", "property": "refractive index and optical absorption", "method": {"name": "r²SCAN+rVV10 by independent particles, moved to HSE06's gap, without excitons, local fields, phonons or spin–orbit coupling", "program": "our DFT code", "known_error": "We have no test with 4f electrons held in the core, and in our tests on 54 other crystals with direct gaps over 1.2 eV, it missed the refractive index measured below the gap by 3% on average."}, "notes": ["The 4f electrons of Pm are held in the core, so every transition from or to them is missing, and the real crystal can absorb light below these onsets.", "The onsets share the error of HSE06's gap. In our tests on six semiconductors with 4f electrons in the core, HSE06's gap was narrower than the measured one, mostly an edge of absorption, by 0.35 eV on average and by up to 0.6.", "Coordinates of k are in the reciprocal axes of the conventional cell.", "The remaining notes are on the crystal's structure and ground state.", "Pm is calculated as trivalent, with its 4f electrons held in the core, so their moment and levels are left out. Its PAW file is pslibrary's, regenerated with an added f projector that was set by agreement with VASP.", "The gap in r²SCAN+rVV10 is usually too narrow, but the 4f levels that are left out, above all Pr's and Tb's, can really lie inside a wide gap, and make the real one narrower still."], "structure": {"cell": {"a": 7.038, "b": 12.192, "c": 7.643, "beta": 107.89}, "sites": [["K", "2a", 0, 0, 0], ["K", "4g", 0, 0.3344, 0], ["Pm", "2d", 0, 0.5, 0.5], ["Y", "4h", 0, 0.1668, 0.5], ["S", "4i", 0.2287, 0, 0.7059], ["S", "8j", 0.2387, 0.3301, 0.7062]], "relaxed_in": "r²SCAN+rVV10", "starting_structure": "a calculated one from the Alexandria database"}, "values": {"refractive_index_at_long_wavelengths": 2.15, "electronic_permittivity": 4.63, "refractive_index_at_589_nm": 2.25, "refractive_index_at_589_nm_by_polarisation": {"perpendicular to the ab plane": 2.16, "along b": 2.29, "along a": 2.29}, "birefringence_at_long_wavelengths": 0.102, "birefringence_at_589_nm": 0.128, "abbe_number": 15, "onset_of_direct_absorption_at_1_per_μm_eV": 3.86, "onset_above_band_gap_eV": 0.63, "onset_of_direct_absorption_at_10_per_μm_eV": 3.95, "direct_absorption_at_589_nm_per_μm": 0, "efficiency_of_an_ideal_solar_cell_0.5_μm_thick_by_direct_absorption_percent": 0.2}, "ground_state": {"method": "r²SCAN+rVV10", "program": "our DFT code", "energy_above_hull_meV_per_atom": 2, "magnetic_order_without_4f_moments": "none"}, "notes_on_the_results": {"notes": ["Every transition is moved up by 0.63 eV, which makes the least direct gap 3.61 eV, as in HSE06. The band gap in HSE06 is 3.23 eV, and without phonons nothing is absorbed between the two.", "The transition across r²SCAN+rVV10's least direct gap, at a point near k = (0, 0.89, 0), is forbidden or nearly so: its Kane energy 2|p|²/m is under 0.01 eV. The first transition at that point whose mean Kane energy is 1 eV or more lies 0.35 eV higher.", "The polarisations' onsets lie close together: their spread, from where one reaches 1 per μm to where all do, is 0.05 eV.", "Up to 11 eV, the mean ε₂, smoothed by 0.1 eV, has peaks of 7.2 at 4.6 eV, 7.7 at 7.1 eV and 7.4 at 8.1 eV."]}, "run_times": {"this_property": ["Our DFT code, HSE06 single point with band energies (12 atoms, 36 k-points, bands at 4 k-points): 87 s on 16 vCPUs (Intel Xeon).", "Our DFT code, r²SCAN+rVV10 single point with independent-particle optics (12 atoms, 4×4×4 k-mesh, 120 bands, k·p interpolation between the k-points): 95 s on 4 vCPUs (Intel Xeon).", "Our DFT code, r²SCAN+rVV10 single point with independent-particle optics (12 atoms, 4×4×4 k-mesh, 1 k-point for the optics, 40 empty bands): 54 s on 4 vCPUs (Intel Xeon).", "Together these used 33 vCPU-minutes."]}}